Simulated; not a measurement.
{"formula": "Ca3Ni2Ga9", "space_group": "Immm", "property": "relaxed structure and formation energy", "method": {"name": "r²SCAN", "program": "dft", "known_error": "On alloys and other crystals with few anions or none in our tests, it missed measured formation enthalpies by 0.05 eV per atom and volumes by 1.5% on average. Its competing phases and elements may have used any of our builds. Put on one zero, their energies agreed within 0.13 meV per atom in nine of ten, but about one magnetic run in fifty ended in another state."}, "notes": ["The hull is built from a list of measured and predicted phases of these elements, in the same method. Most of those were relaxed by a learned potential and then loosely by DFT, which in a few left the potential's cell as it was.", "In our tests the cohesive energies of 22 transition metals missed by 0.4 eV per atom on average, and a compound carries its elements' errors in proportion.", "The states at the Fermi level are averaged over about 0.1 eV.", "A label such as Ca1 counts that element's sites, in the structure's order.", "The formation energy is relative to fcc Ca, ferromagnetic fcc Ni and α-Ga.", "Our list of phases has no other structure of this formula, so none was compared."], "values": {"formation_energy_eV_per_atom": -0.479, "energy_above_hull_meV_per_atom": 60, "cohesive_energy_eV_per_atom": 3.41, "band_gap_eV": 0.0, "states_at_fermi_level_per_eV_per_atom": 0.35, "unenhanced_sommerfeld_coefficient_mJ_per_K2_per_mol_of_atoms": 0.81, "density_g_per_cm3": 5.81, "volume_Å3_per_atom": 17.65, "magnetic_order": "none", "dimensions_of_bonding": 3, "is_polar": false, "nearest_neighbours_Å": {"Ni–Ga": 2.48, "Ga–Ga": 2.55, "Ca–Ni": 3.06, "Ca–Ga": 3.07}, "neighbours": {"Ca1": "12 Ga (8 at 3.14 and 4 at 3.15 Å), 4 Ni at 3.57 Å and 2 Ca at 3.74 Å", "Ca2": "2 Ni at 3.06 Å, 14 Ga at 3.07 to 3.53 Å and 1 Ca at 3.74 Å", "Ni": "8 Ga (2 at 2.48, 4 at 2.61 and 2 at 2.86 Å) and 2 Ca at 3.06 Å", "Ga1": "4 Ga at 2.61 Å, 4 Ni at 2.86 Å and 4 Ca at 3.16 Å [distorted cuboctahedron]", "Ga2": "4 Ga (2 at 2.55, 1 at 2.61 and 1 at 2.74 Å), 2 Ni at 2.61 Å and 4 Ca (2 at 3.07, 1 at 3.15 and 1 at 3.51 Å) [1 more Ga at 3.10 Å]", "Ga3": "1 Ni at 2.48 Å, 4 Ga (2 at 2.55, 1 at 2.66 and 1 at 2.74 Å) and 4 Ca (2 at 3.07 and 2 at 3.14 Å)"}, "shortest_distances_of_other_pairs_Å": {"Ni–Ni": 3.89}, "lowest_mixture_of_other_formulas": [{"formula": "CaGa2", "space_group": "P6_3/mmc", "share_of_atoms": 0.643, "formation_energy_eV_per_atom": -0.601, "structure_is_from": "the Materials Project"}, {"formula": "Ni2Ga3", "space_group": "P-3m1", "share_of_atoms": 0.357, "formation_energy_eV_per_atom": -0.426, "structure_is_from": "the Materials Project"}], "energy_above_that_mixture_meV_per_atom": 60}, "structure": {"cell": {"a": 4.183, "b": 9.673, "c": 12.214}, "sites": [["Ca", "2a", 0, 0, 0], ["Ca", "4i", 0, 0, 0.3064], ["Ni", "4h", 0, 0.2011, 0.5], ["Ga", "2d", 0.5, 0, 0.5], ["Ga", "8l", 0, 0.283, 0.1269], ["Ga", "8l", 0, 0.3623, 0.3422]], "relaxed_in": "r²SCAN", "before_relaxation": {"source": "a calculated one from the Alexandria database", "space_group": "Immm", "cell": {"a": 4.221, "b": 9.957, "c": 12.35}, "sites": [["Ca", "2a", 0, 0, 0], ["Ca", "4i", 0, 0, 0.3152], ["Ni", "4h", 0, 0.2242, 0.5], ["Ga", "2d", 0.5, 0, 0.5], ["Ga", "8l", 0, 0.2828, 0.1223], ["Ga", "8l", 0, 0.3641, 0.3358]]}}, "notes_on_the_results": {"notes": ["DFT reaches this structure both by itself and after a learned potential has taken the relaxation's first steps. No distortion of lower symmetry was looked for, except any that an order of spins or orbitals brings, so the crystal may be unstable against one.", "No lower state came from starting with parallel or opposed spins."]}, "run_times": {"relaxation_and_ground_state": ["The learned potential PET-OMat, first guess at the structure, which DFT may not use (14 atoms): 9 s on 4 vCPUs (AMD EPYC).", "r²SCAN single point, 12 runs: from 17 s (14 atoms, 135 k-points, light settings) to 1.8 min (28 atoms, 72 k-points, spin-polarised, light settings) on 4 vCPUs, summing to 8.6 min.", "r²SCAN single point (28 atoms, 90 k-points, spin-polarised, light settings): 3 s on one H100 GPU.", "r²SCAN relaxation, 3 runs (14 atoms): from 35 s (135 k-points, 7 steps) to 63 s (160 k-points, 8 steps) on 4 vCPUs (Intel Xeon), summing to 2.5 min.", "r²SCAN relaxation (14 atoms, 81 k-points, 5 steps): 9 s on 16 vCPUs (Intel Xeon Platinum 8488C).", "r²SCAN single point with band energies (14 atoms, 192 k-points, bands at 166 k-points): 76 s on 4 vCPUs (Intel Xeon Platinum 8488C).", "Together these used 52 vCPU-minutes and 3 s of an H100."]}}